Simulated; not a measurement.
{"formula": "Ti3V", "space_group": "Cmcm", "property": "electric field gradients and quadrupole couplings", "method": {"name": "r²SCAN", "program": "dft", "known_error": "In our tests on 74 crystals, none a known magnet or with a U, 83 quadrupole couplings lay typically 10% from the measured ones, but small ones can be far off, and in four salts with nearly degenerate d orbitals Fe's Mössbauer splittings were mostly 1.6 to 3 times too large."}, "notes": ["The gradients are for atoms at rest. Vzz is the tensor's principal value of largest size. A coupling is the size of eQVzz/h, for the isotope's tabulated quadrupole moment Q (Stone, IAEA, INDC(NDS)-0833, 2021). A site's number counts its element's sites in the structure's order.", "The gradients are those of the magnetic state, whose order, uneven filling of the orbitals or slight distortion can give a site a gradient or an asymmetry that the structure's symmetry forbids. Where it makes a site's atoms differ, the largest is given. An NQR line leaves out the hyperfine field of that order, which would split it.", "The remaining notes are on the crystal's structure and ground state.", "r²SCAN can give a metal moments that are too large, or that the real one lacks, and can choose the wrong order."], "caution": "Some of these results are doubtful; see the notes after them.", "values": {"sites": {"Ti1": {"Vzz_1e21_V_per_m2": 0.3, "asymmetry": 0.68, "isotope": "49Ti", "quadrupole_coupling_size_MHz": 1.77, "highest_NQR_line_MHz": 0.361}, "Ti2": {"Vzz_1e21_V_per_m2": -0.22, "asymmetry": 0.85, "isotope": "49Ti", "quadrupole_coupling_size_MHz": 1.29, "highest_NQR_line_MHz": 0.255}, "V": {"Vzz_1e21_V_per_m2": 0.35, "asymmetry": 0.58, "Vzz_axis": "along b", "isotope": "51V", "quadrupole_coupling_size_MHz": 0.434, "highest_NQR_line_MHz": 0.09}}}, "structure": {"cell": {"a": 6.515, "b": 9.093, "c": 4.552}, "sites": [["Ti", "4c", 0, 0.1254, 0.25], ["Ti", "8g", 0.2408, 0.377, 0.25], ["V", "4c", 0, 0.6293, 0.25]], "relaxed_in": "r²SCAN", "starting_structure": "a calculated one from the Alexandria database"}, "ground_state": {"method": "r²SCAN", "program": "dft", "energy_above_hull_meV_per_atom": 2, "magnetic_order": "antiferromagnetic"}, "notes_on_the_results": {"notes": ["At V, a coarser mesh of k-points changes the gradient by 7%.", "By Löwdin's projections, V's d orbitals hold 3.92 electrons, and dxy + dx²−y² − (dxz + dyz)/2 − dz² is +0.02, with z along the axis of Vzz. These counts move charge from anions to cations, so they compare only between sites with like neighbours, and to about 0.03 electron. A positive imbalance makes Vzz more positive, but uneven p orbitals, which aren't counted, often outweigh it.", "At Ti1 and Ti2, a coarser mesh of k-points may change the gradient by up to a quarter, or by 0.04 × 10²¹ V/m² where it is small.", "Where the asymmetry is near 1, Vzz's sign and axis say little."]}, "run_times": {"this_property": ["r²SCAN single point with electric field gradients, 2 runs (16 atoms, spin-polarised): 46 s (320 k-points) and 53 s (700 k-points) on 16 vCPUs (Intel Xeon).", "r²SCAN single point (16 atoms, 320 k-points, spin-polarised): 58 s on 16 vCPUs (Intel Xeon).", "Together these used 42 vCPU-minutes."]}}